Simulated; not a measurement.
{"material": "amorphous Ge₁₅Se₄₅Te₄₀", "nominal_atomic_percent": {"Ge": 15.0, "Se": 45.0, "Te": 40.0}, "how_its_cells_were_made": "A learned potential (a NEP) cooled 6 melts of about 100 atoms (starting temperature 1200 K) at 0.7 K/ps, under 0.3 GPa, and another, PET-MAD, annealed them. VASP, in r²SCAN+rVV10 without spin, then relaxed each glass's atoms and volume at 0 K. The melts were cooled under a load, which was chosen to bring six trial glasses near their measured densities. So fast a quench leaves more disorder than a real glass has, and the composition may really crystallise or unmix.", "cell": "Number 3 of 6. One cell's values scatter about the glass's.", "atoms_in_the_cell": {"Ge": 15, "Se": 45, "Te": 40}, "structure": {"method": "A learned potential's quench, last relaxed in r²SCAN+rVV10 by our DFT code.", "cubic_cell_side_angstrom": 14.962, "positions_angstrom": {"Ge": [[0.75, 4.02, 3.09], [13.38, 0.8, 0.12], [0.97, 0.48, 2.52], [14.86, 8.42, 1.68], [2.58, 12.09, 11.21], [4.66, 0.95, 13.72], [12.02, 12.64, 4.34], [7.8, 6.94, 3.3], [2.49, 4.71, 5.53], [0.21, 9.8, 10.2], [7.12, 8.69, 6.4], [1.41, 13.8, 14.22], [11.71, 8.63, 4.26], [12.02, 2.89, 13.28], [0.39, 13.27, 5.42]], "Se": [[1.99, 11.79, 6.43], [11.06, 1.1, 14.64], [8.26, 3.44, 4.36], [14.81, 8.24, 11.96], [14.17, 11.91, 10.94], [13.59, 0.79, 2.47], [8.21, 2.17, 7.83], [14.1, 8.35, 3.93], [11.73, 2.23, 10.97], [4.67, 13.16, 10.96], [8.55, 9.22, 8.27], [14.28, 2.69, 13.99], [13.64, 4.81, 2.24], [5.5, 2.07, 11.76], [1.96, 2.48, 1.73], [14.0, 10.16, 0.25], [0.92, 13.29, 10.02], [13.91, 13.75, 7.2], [4.44, 3.34, 5.65], [11.2, 10.67, 5.43], [0.54, 3.27, 5.37], [2.07, 13.62, 1.5], [5.32, 2.56, 0.38], [8.72, 5.88, 8.68], [7.66, 10.18, 4.61], [14.01, 13.75, 13.99], [12.47, 8.41, 11.83], [6.72, 5.36, 1.95], [2.18, 6.28, 7.25], [1.72, 0.15, 4.72], [10.6, 13.25, 2.5], [9.6, 3.22, 6.35], [2.35, 5.76, 3.4], [5.47, 13.76, 14.28], [9.94, 10.43, 14.79], [11.26, 5.04, 13.72], [7.34, 6.48, 5.6], [2.09, 11.64, 13.48], [5.08, 8.91, 7.6], [14.25, 12.26, 3.58], [2.58, 9.98, 10.12], [6.67, 8.99, 2.85], [5.84, 6.13, 13.48], [2.35, 0.68, 13.02], [2.69, 6.37, 11.12]], "Te": [[3.6, 11.49, 4.53], [11.39, 11.94, 9.21], [6.0, 10.99, 10.73], [0.8, 2.88, 9.84], [3.01, 0.24, 8.05], [3.67, 5.59, 14.65], [13.87, 0.96, 10.67], [3.21, 8.26, 6.01], [2.65, 8.15, 14.21], [7.02, 10.69, 13.18], [11.1, 7.03, 6.31], [5.51, 13.55, 4.97], [2.15, 4.11, 12.2], [4.16, 2.76, 8.11], [9.76, 2.43, 2.58], [7.97, 1.65, 12.18], [14.17, 9.06, 7.98], [5.25, 6.59, 10.97], [10.04, 5.5, 10.94], [2.4, 9.2, 1.75], [6.97, 14.28, 1.37], [12.05, 7.6, 9.23], [9.26, 7.56, 14.63], [5.22, 1.07, 2.49], [5.27, 13.66, 7.66], [6.87, 4.18, 8.97], [8.35, 14.32, 10.73], [8.49, 7.6, 11.9], [11.83, 10.66, 1.45], [11.79, 14.67, 5.93], [8.83, 4.81, 0.35], [14.02, 5.24, 9.71], [12.53, 3.8, 7.93], [13.17, 5.2, 5.68], [14.84, 6.11, 0.41], [10.38, 6.97, 2.59], [11.01, 11.01, 11.81], [8.84, 11.79, 8.12], [9.03, 12.79, 12.96], [9.25, 0.0, 3.94]]}}, "density": {"method": "The volume that VASP's r²SCAN+rVV10 gave after the learned potential's quench.", "known_error": "It was about 4% under the measured density in 32 chalcogenide glasses and films.", "g_per_cm3": 4.83}, "thermal_conductivity": {"method": "Calculated by the harmonic theory of Allen and Feldman, in r²SCAN+rVV10 without spin, by our plane-wave PAW DFT code. That relaxed the cell's atoms again at its volume, to 0.003 eV/Å, and found its force constants by perturbation theory, at 300 eV and Γ. They were interpolated to 4×4×4 wavevectors, with the long-ranged forces of the Born charges. A mode's diffusivity sums its couplings to the others by the heat flux, and we gave that sum's delta function a Gaussian's standard deviation of 0.32 meV, which is four spacings of the lower half of the modes. The modes have Bose–Einstein statistics, and the structure is frozen at every temperature. Anharmonicity, the long free paths of sound waves, any electrons' heat and a film's interfaces are left out.", "known_error": "It usually reads low, and it failed its check on changes. For about 35 chalcogenide glasses and films at room temperature, it gave a median of about 0.75 of the measured value, and 0.6 to 1.15 for eight in ten. Most bulk selenides read about 0.7, as did Ge₂Sb₂Te₅, the best-measured film, while one laboratory's films and two Te-rich glasses mostly read high. It followed the changes among bulk Ge–Ga–Se glasses, but among like tellurides it did worse than assuming none. Other temperatures are unchecked, and many such glasses soften or crystallise below 600 K.", "at_300_k_w_per_m_k": 0.118, "along_x_y_and_z_at_300_k_w_per_m_k": [0.118, 0.117, 0.12], "by_temperature_w_per_m_k": {"100 K": 0.111, "150 K": 0.115, "200 K": 0.117, "250 K": 0.118, "300 K": 0.118, "400 K": 0.119, "500 K": 0.119, "600 K": 0.119}}, "dielectric_response": {"method": "Perturbation theory in r²SCAN+rVV10 by our DFT code, on one shifted k-point, with the ions' part from the harmonic modes at Γ. One soft mode can dominate that part in a cell.", "known_error": "These weren't checked against measurements, and defect levels in a quenched cell's gap can inflate them. In 99 chalcogenide cells the electronic constant was a median 6% above that of a method in VASP, and the static one 9%. In this cell, the program warned that the k-points may be too few for this response.", "electronic_dielectric_constant": 9.99, "static_dielectric_constant": 18.1, "mean_born_charges_e": {"Ge": 2.51, "Se": -1.16, "Te": 0.37}}, "run_times": ["r²SCAN+rVV10 relaxation, perturbation theory with a field and Allen–Feldman sums in our DFT code (100 atoms): 3,171 s on 16 vCPUs (AMD EPYC)."]}